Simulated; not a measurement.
{"formula": "CsNa2LiH4", "space_group": "Cmcm", "property": "Bader charges", "method": {"name": "r²SCAN, with Bader's analysis of the density", "program": "our DFT code", "known_error": "In our tests on over 100 crystals, our DFT code's and VASP's mean charges of an element differed by 0.01 e in the median, and by about 0.3 e at most, in perchlorates, where our DFT code's match a calculation with all the electrons."}, "notes": ["A Bader charge is not an oxidation state: in a salt it's usually smaller, and in an alloy it also counts how the atoms share the space.", "Our own script averages the atoms' charges, and gives any maximum of the density on a bond between two like atoms of a non-metal or metalloid to those atoms.", "The remaining notes are on the crystal's structure and ground state.", "The gap in r²SCAN is typically 20 to 30% too narrow, by our tests."], "values": {"mean_charges_e": {"Cs": 0.73, "Na": 0.84, "Li": 0.87, "H": -0.82}, "mean_basin_volumes_Å3": {"Cs": 36.0, "Na": 10.5, "Li": 3.9, "H": 18.4}}, "structure": {"cell": {"a": 3.624, "b": 12.467, "c": 11.895}, "sites": [["Cs", "4c", 0, 0.0972, 0.25], ["Na", "8f", 0, 0.3618, 0.0457], ["Li", "4c", 0, 0.8257, 0.25], ["H", "4a", 0, 0, 0], ["H", "4c", 0, 0.3914, 0.25], ["H", "8f", 0, 0.2513, 0.6154]], "relaxed_in": "r²SCAN", "starting_structure": "a calculated one from the Alexandria database"}, "ground_state": {"method": "r²SCAN", "program": "our DFT code", "energy_above_hull_meV_per_atom": 36, "magnetic_order": "none"}, "run_times": {"this_property": ["Our DFT code, r²SCAN single point with Bader charges (16 atoms, 180 k-points): 17 s on 4 vCPUs (Intel Xeon)."]}}